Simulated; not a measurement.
{"formula": "Zr2Fe3Ru", "space_group": "P6_3/mmc", "property": "band gap", "method": {"name": "HSE06, without phonons or spin–orbit coupling", "program": "dft", "known_error": "In our tests HSE06 closed several narrow gaps, of up to 0.3 eV, and an optical one of 0.75 eV. A zero can also be false where the real crystal has a lower symmetry."}, "notes": ["The remaining notes are on the crystal's structure and ground state.", "r²SCAN puts the magnetic metals Cr, Fe and Co too low in energy beside many of their compounds, so one that has been made can seem unstable, most of all where that element is among its competing phases.", "r²SCAN can give a metal moments that are too large, or that the real one lacks, and can choose the wrong order."], "structure": {"cell": {"a": 5.028, "c": 8.423}, "sites": [["Zr", "4f", "1/3", "2/3", 0.0617], ["Fe", "6h", 0.8302, 0.6604, 0.25], ["Ru", "2a", 0, 0, 0]], "relaxed_in": "r²SCAN", "starting_structure": "a calculated one from the Alexandria database"}, "values": {"band_gap_eV": 0.0}, "ground_state": {"method": "r²SCAN", "program": "dft", "energy_above_hull_meV_per_atom": 80, "band_gap_eV": 0.0, "magnetic_order": "ferrimagnetic"}, "notes_on_the_results": {"notes": ["Neither spin has a gap at the Fermi level in HSE06."]}, "run_times": {"this_property": ["HSE06 single point with band energies (12 atoms, 108 k-points, bands at 11 k-points, spin-polarised): 87 s on 16 vCPUs (AMD EPYC).", "HSE06 single point (12 atoms, 108 k-points, spin-polarised): 56 s on 16 vCPUs (AMD EPYC).", "Together these used 38 vCPU-minutes."]}}